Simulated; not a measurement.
{"formula": "C5H11O6P", "space_group": "P-1", "property": "orbital make-up of the electronic states", "method": {"name": "r²SCAN+rVV10, with Löwdin's projections of the states", "program": "our DFT code", "known_error": "In our tests on 61 crystals, our DFT code and VASP agreed within 0.05 eV on a centre and 1 point on a share nine times in ten, but another choice of orbitals often changes a share by 10 to 60% of itself, and typically moves a centre by 0.1 eV, or by 0.3 for an early metal's d and 0.7 for a metal's p."}, "notes": ["Our DFT code projects the states on free atoms' orbitals, made orthogonal by Löwdin's method, and our own script averages over energy, so counts and shares are approximate.", "A shell's centre is the mean energy of the middle 80% of its filled states, over all its element's atoms, and its marks are the means around their 10% and 90% points. Its count includes its share of the bonds, so a formally empty shell has one too.", "Energies are from the valence-band top, and states are counted down to −12 eV. A shell may have gaps between its marks, so its centre is a mean and needn't be a level. Weight in a distant band can pull a mark far out, and the centre too.", "The shares of the highest filled and the lowest empty state are means over any states that are degenerate with them. Those within 0.3 eV can differ, since a flatter band nearby can outweigh that state.", "The remaining notes are on the crystal's structure and ground state.", "In a crystal of molecules, the gap in r²SCAN+rVV10 was typically 35 to 45% narrower than by G₀W₀ in our tests."], "caution": "Some of these results are doubtful; see the notes after them.", "values": {"filled_shells": {"C 2p": {"electrons_per_atom": 2.7, "centre_eV": -5.02, "lower_mark_eV": -8.1, "upper_mark_eV": -1.7}, "H 1s": {"electrons_per_atom": 0.7, "centre_eV": -5.27, "lower_mark_eV": -10.8, "upper_mark_eV": -1.5}, "P 3p": {"electrons_per_atom": 1.1, "centre_eV": -6.23, "lower_mark_eV": -9.4, "upper_mark_eV": -2.9}, "O 2p": {"electrons_per_atom": 4.7, "centre_eV": -3.77, "lower_mark_eV": -8.4, "upper_mark_eV": -0.8}}, "shares_within_0.3_eV_of_the_valence_band_top_percent": {"O 2p": 68, "C 2p": 19, "H 1s": 10, "the rest": 3}, "shares_within_0.3_eV_of_the_conduction_band_bottom_percent": {"C 2p": 28, "H 1s": 22, "O 2p": 7, "P 3p": 1, "the rest": 42}, "shares_of_the_highest_filled_state_percent": {"O 2p": 68, "C 2p": 20, "H 1s": 10, "the rest": 2}, "shares_of_the_lowest_empty_state_percent": {"H 1s": 32, "C 2p": 22, "O 2p": 5, "the rest": 41}}, "structure": {"cell": {"a": 6.725, "b": 6.943, "c": 8.868, "alpha": 89.44, "beta": 77.58, "gamma": 80.36}, "sites": [["C", "2i", 0.0417, 0.3705, 0.248], ["C", "2i", 0.0508, 0.2172, 0.3725], ["C", "2i", 0.181, 0.5272, 0.7406], ["C", "2i", 0.2126, 0.6444, 0.1719], ["C", "2i", 0.3027, 0.167, 0.0641], ["H", "2i", 0.005, 0.7117, 0.5133], ["H", "2i", 0.0746, 0.7469, 0.1608], ["H", "2i", 0.1905, 0.4298, 0.8365], ["H", "2i", 0.2079, 0.1396, 0.3622], ["H", "2i", 0.2397, 0.4479, 0.63], ["H", "2i", 0.2887, 0.5776, 0.0588], ["H", "2i", 0.295, 0.0277, 0.1215], ["H", "2i", 0.3175, 0.7221, 0.2152], ["H", "2i", 0.3408, 0.1395, 0.9399], ["H", "2i", 0.4208, 0.2356, 0.0996], ["H", "2i", 0.4852, 0.8532, 0.4072], ["P", "2i", 0.3097, 0.8474, 0.6434], ["O", "2i", 0.0743, 0.9268, 0.6474], ["O", "2i", 0.1061, 0.2916, 0.0974], ["O", "2i", 0.1663, 0.4996, 0.2837], ["O", "2i", 0.3122, 0.6699, 0.7544], ["O", "2i", 0.4067, 0.0043, 0.6946], ["O", "2i", 0.4121, 0.759, 0.4792]], "relaxed_in": "r²SCAN+rVV10", "starting_structure": "a measured one from the Crystallography Open Database"}, "ground_state": {"method": "r²SCAN+rVV10", "program": "our DFT code", "energy_above_hull_meV_per_atom": 203, "magnetic_order": "none"}, "notes_on_the_results": {"notes": ["What a shell has below the lowest energy that is counted, as in the 2s bands of N, O and F, is left out, so its count can be short. That limit may run through a band here, so the marks and centres of H 1s may depend on it.", "The rest of the states lies in shells that aren't named, such as most elements' outer s, or in no orbital, as between the atoms. At the conduction-band bottom it is so large that the named shells are a poor description."]}, "run_times": {"this_property": ["Our DFT code, r²SCAN+rVV10 single point with density of states (46 atoms, 48 k-points, 504-point k-mesh for the density of states): 81 s on 16 vCPUs (AMD EPYC)."]}}